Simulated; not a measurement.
{"formula": "MgTe", "space_group": "P6_3mc", "property": "relaxed structure and ground state", "method": {"name": "rVV10", "program": "VASP 6.6.1", "in_general": "The crystal is relaxed with density functional theory in VASP, a plane-wave PAW code, using rVV10, a nonlocal van der Waals functional, with spin. DFT starts from a learned potential's guess (PET-MAD or PET-OMat) where that lies near the starting structure, and from the starting structure too where the guess goes far. A few collinear magnetic orders are tried wherever a moment survives, and the relaxation keeps the starting symmetry unless such an order lowers it. All this is at 0 K, for perfectly ordered crystals, without zero-point energy, spin–orbit coupling or a Hubbard U. VASP gives the energies, forces and stresses, and our own optimiser moves the atoms and the cell, with the stress corrected for the finite cutoff.", "caveats": ["Spin–orbit coupling, which is left out, may narrow this gap. In our tests on 257 tellurides, pooled over methods from PBE and r²SCAN to hybrids and G₀W₀, it took 0.2 eV off the gap in the median, and up to 0.6."]}, "structure": {"cell": {"a": 4.615, "c": 7.501}, "sites": [["Mg", "2b", "1/3", "2/3", 0], ["Te", "2b", "1/3", "2/3", 0.3764]], "relaxed_in": "rVV10", "starting_structure": "a measured one from the Crystallography Open Database", "before_relaxation": {"space_group": "P6_3mc", "cell": {"a": 4.54, "c": 7.395}, "sites": [["Mg", "2b", "1/3", "2/3", 0], ["Te", "2b", "1/3", "2/3", 0.37]]}}, "values": {"volume_Å3_per_atom": 34.59, "density_g_per_cm3": 3.65, "formation_energy_eV_per_atom": -0.864, "band_gap_eV": 2.16, "least_direct_gap_eV": 2.16, "magnetic_order": "none"}, "measured": ["Measured at an unlisted temperature: a = 4.540 Å and c = 7.395 Å (Klemm and Wahl, Zeitschrift für anorganische und allgemeine Chemie 266, 289, 1951; COD 1538744). The relaxed volume is 4.8% larger. In the measured cell, the relaxed fractional coordinates put every atom within 0.03 Å of its measured place."], "notes_on_the_results": {"notes": ["Relaxed MgTe: space group P6_3mc, 4 atoms in the primitive cell, 34.59 Å³ per atom, 3.65 g/cm³", "Neighbours: Mg has 4 Te at 2.82 Å [MgTe₄ tetrahedron]. Te has 4 Mg at 2.82 Å.", "Formation energy: −0.864 eV per atom, from hcp Mg (space group P6_3/mmc) and trigonal Te (space group P3_121).", "Magnetism: no moments survive from a start with parallel spins.", "Band gap (rVV10): 2.16 eV, direct, at Γ. Spin–orbit coupling, which is left out, may narrow this gap. In our tests on 257 tellurides, pooled over methods from PBE and r²SCAN to hybrids and G₀W₀, it took 0.2 eV off the gap in the median, and up to 0.6."]}, "run_times": {"this_calculation": ["VASP, rVV10 single point, 2 runs (4 atoms): 13 s (48 k-points, spin-polarised, light settings) and 20 s (196 k-points) on 16 vCPUs.", "The learned potential PET-OMat, finite-difference Hessian to precondition DFT's relaxation (4 atoms): 12 s on 4 vCPUs (Intel Xeon).", "VASP, rVV10 relaxation (4 atoms, 48 k-points, 3 steps): 45 s on 16 vCPUs (AMD EPYC).", "VASP, rVV10 single point with band energies (4 atoms, 75 k-points, bands at 63 k-points): 28 s on 16 vCPUs (AMD EPYC).", "Together these used 29 vCPU-minutes."]}}